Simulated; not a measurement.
{"formula": "Cu4NiSe4", "space_group": "I-42m", "property": "orbital make-up of the electronic states", "method": {"name": "r²SCAN, with Löwdin's projections of the states", "program": "our DFT code", "known_error": "In our tests on 61 crystals, our DFT code and VASP agreed within 0.05 eV on a centre and 1 point on a share nine times in ten, but another choice of orbitals often changes a share by 10 to 60% of itself, and typically moves a centre by 0.1 eV, or by 0.3 for an early metal's d and 0.7 for a metal's p."}, "notes": ["Our DFT code projects the states on free atoms' orbitals, made orthogonal by Löwdin's method, and our own script averages over energy, so counts and shares are approximate.", "A shell's centre is the mean energy of the middle 80% of its filled states, over all its element's atoms, and its marks are the means around their 10% and 90% points. Its count includes its share of the bonds, so a formally empty shell has one too.", "Energies are from the Fermi level, and states are counted down to −12 eV, or −17 for Se 4p. A shell may have gaps between its marks, so its centre is a mean and needn't be a level. Weight in a distant band can pull a mark far out, and the centre too.", "Densities of states are of both spins, and are converged to about 5%, except beside narrow peaks and in dips. Those at the Fermi level are averaged over about 0.1 eV, so beside a steep edge they take in its tail.", "The rest of the states lies in shells that aren't named, such as most elements' outer s, or in no orbital, as between the atoms. Most metals' empty p shells aren't projected on, so their neighbours' counts and shares take in part of that weight.", "These states are calculated without spin–orbit coupling, which would split Se 4p.", "The remaining notes are on the crystal's structure and ground state.", "r²SCAN can give a metal moments that are too large, or that the real one lacks, and can choose the wrong order."], "caution": "The crystal's structure or ground state is in some doubt; see the notes after the results.", "structure": {"cell": {"a": 5.506, "c": 11.111}, "sites": [["Cu", "4c", 0, 0.5, 0], ["Cu", "4e", 0, 0, 0.2424], ["Ni", "2a", 0, 0, 0], ["Se", "8i", 0.2464, 0.2464, 0.3755]], "relaxed_in": "r²SCAN", "starting_structure": "a calculated one from the Alexandria database"}, "values": {"filled_shells": {"Cu 3d": {"electrons_per_atom": 9.6, "centre_eV": -2.66, "lower_mark_eV": -4.3, "upper_mark_eV": -1.4}, "Ni 3d": {"electrons_per_atom": 8.8, "centre_eV": -1.98, "lower_mark_eV": -4.1, "upper_mark_eV": -0.5}, "Se 4p": {"electrons_per_atom": 4.8, "centre_eV": -3.86, "lower_mark_eV": -5.8, "upper_mark_eV": -0.7}}, "states_at_the_fermi_level_per_eV_per_atom": 0.59, "mean_states_per_eV_per_atom_in_ranges_from_the_fermi_level": {"−1.5 to 0 eV": 0.9, "−0.3 to 0 eV": 0.59, "0 to 0.3 eV": 0.68, "0 to 1.5 eV": 0.3}, "shares_at_the_fermi_level_percent": {"Se 4p": 43, "Ni 3d": 28, "Cu 3d": 24, "the rest": 5}, "states_at_the_fermi_level_per_eV_per_atom_of_its_element": {"Cu 3d": 0.31, "Ni 3d": 1.47, "Se 4p": 0.58}}, "ground_state": {"method": "r²SCAN", "program": "our DFT code", "energy_above_hull_meV_per_atom": 48, "magnetic_order": "antiferromagnetic"}, "notes_on_the_results": {"notes": ["Within 1.5 eV of the Fermi level the density of states, per eV and atom and averaged over about 0.1 eV, is highest (1.13) at −1.30 eV. Within 1.5 eV of the Fermi level it is lowest (0.000) at the upper end of that range.", "The remaining notes are on the crystal's structure and ground state.", "In its magnetic order, a distortion shifts atoms by up to 0.01 Å, which is averaged out in the structure that is given."]}, "run_times": {"this_property": ["Our DFT code, r²SCAN single point with density of states (18 atoms, 7×7×7 k-mesh, 13×13×13 k-mesh for the density of states, spin-polarised): 8.4 min on 16 vCPUs (AMD EPYC)."]}}